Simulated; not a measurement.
{"formula": "ZnTiN2", "space_group": "I-42d", "property": "large polarons", "method": {"name": "r²SCAN, by Fröhlich's model and Feynman's solution of it, from the band masses, the Born charges and the vibrations at Γ", "program": "dft", "known_error": "In our tests on six simple semiconductors and halides, the electrons' coupling lay within 20% of the value that follows from measurements in five (listed by Devreese, arXiv:cond-mat/0004497) and was half of it in CuCl (whose measured phonon we took from memory), and holes, edges of d or f bands and compounds of Pb, Bi or Po weren't tested."}, "notes": ["Masses are in electron masses, at the polar phonons' energy from each band edge, and α is the Fröhlich coupling. The model leaves out short-range forces, which can trap a carrier whatever its α.", "Here k is in the reciprocal vectors of the cell that is given.", "The remaining notes are on the crystal's structure and ground state.", "The gap in r²SCAN is typically 20 to 30% too narrow, by our tests."], "values": {"electron_frohlich_coupling": 0.723, "electron_polaron_binding_meV": 64, "electron_polaron_mass_m_e": 0.86, "hole_frohlich_coupling": 0.865, "hole_polaron_binding_meV": 76, "hole_polaron_mass_m_e": 1.4, "mean_longitudinal_polar_phonon_meV": 87}, "structure": {"cell": {"a": 4.576, "c": 9.133}, "sites": [["Zn", "4a", 0, 0, 0], ["Ti", "4b", 0, 0, 0.5], ["N", "8d", 0.2726, 0.25, 0.125]], "relaxed_in": "r²SCAN", "starting_structure": "a calculated one from the Alexandria database"}, "ground_state": {"method": "r²SCAN", "program": "dft", "energy_above_hull_meV_per_atom": 11, "magnetic_order": "none"}, "notes_on_the_results": {"notes": ["ε∞ is 7.41 and ε₀ is 14.5, and 1/ε∞ − 1/ε₀, as a mean over directions, is 0.0660. The longitudinal polar modes that screen most lie between 59 and 100 meV.", "Electrons, at Γ: the conductivity mass is 0.76, and α uses ⟨√m⟩² = 0.75. Summed over the polar modes, α is 0.72, and with a mean phonon of 87 meV the length √(ħ/2mω) is 7.7 Å. The polaron is bound by 63.6 meV, and its mass is 0.86.", "Holes, at a point near k = (0.35, 0.35, 0): the conductivity mass is 1.2, and α uses ⟨√m⟩² = 1.1. Summed over the polar modes, α is 0.86, and with a mean phonon of 87 meV the length √(ħ/2mω) is 6.4 Å. The polaron is bound by 76.2 meV, and its mass is 1.4. Another valley at a point near k = (0.45, 0, 0), 0.13 eV further from the gap, is left out.", "Each band within 0.12 eV of an edge is calculated out to 0.4 Å⁻¹ from it, and interpolated smoothly between the calculated directions. The conductivity mass is from the carriers' mean squared speed in those bands, by Boltzmann's weights. Their kT is set to two fifths of the phonons' energy, so that a parabolic band's current would be carried at that energy.", "For the coupling and the range of masses, a band is taken as a parabola in each direction, which understates α and the polaron's mass where it flattens further out. Where it doesn't reach the phonons' energy, the parabola is fitted where it comes nearest to that, and is rough. In the coupling, a split-off band counts by its Boltzmann factor at 300 K, or is left out if it's over 0.04 eV away and flat in some direction. A polaron's mass is the conductivity mass times the factor that Feynman's whole solution gives for the ellipsoid that best fits its band.", "The remaining notes are on the crystal's structure and ground state.", "The crystal lies 11 meV per atom above another structure of this formula, one from the Materials Project in space group Pna2_1."]}, "run_times": {"this_property": ["r²SCAN DFPT Γ-point phonons, permittivity and Born charges with their ground state (8 atoms, 147 k-points, 320-point k-mesh for the field's response in a reduced basis): 1.8 min on 16 vCPUs (AMD EPYC).", "r²SCAN single point with band energies, 5 runs (8 atoms, 5×5×5 k-mesh): from 5 s (bands at 7 k-points) to 10 s (bands at 91 k-points) on 4 vCPUs (AMD EPYC), summing to 35 s.", "Together these used 32 vCPU-minutes."]}}